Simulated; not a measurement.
{"film": "hydrogenated amorphous silicon carbide (SiC:H) with 42% H", "gas": "NH₃", "bond": "Si–CH₃", "reaction": "Si–CH₃ + NH₃ → Si–NH₂ + CH₄", "method": "Plane-wave PAW DFT in VASP 6.6.1, at Γ, in fixed periodic cells with one molecule and no spin. The learned potential PET-MAD, with D3(BJ), proposed paths from each bond's roomiest sides, chose the bonds that DFT repeats, and chose the optimiser's steps. r²SCAN+rVV10 converged every minimum and saddle on its own forces at 400 eV, and relaxed down both sides of each saddle. Vibrations, and the energies that an outcome or a doubt quotes, are also at those settings. The other energies are single points at those structures, at 600 eV and with harder PAW datasets for most non-metals, in r²SCAN+rVV10, r²SCAN, rev-vdW-DF2 and PBE0-D3(BJ), of which the last three may prefer other structures. The top and the products were also tried as a triplet and with opposed spins, in r²SCAN+rVV10.", "cells": "The film is modelled by 5 periodic cells, with no surface, which were chosen from 12 for a low energy and a wide gap. Each was built from chosen groups, with no dangling bond, by Wooten, Winer and Weaire's bond switching on our own rough springs, at a chosen 1.95 g/cm³, so its chemistry is assumed, and a deposited film has more defects. The learned potential PET-MAD-S 1.6 then relaxed each, with or without a brief anneal, and kept whichever of 70 or more local disturbances lowered it, and r²SCAN+rVV10 relaxed it to zero stress. This record uses 5 of them, with their atoms relaxed again in VASP.", "atoms_in_a_cell": {"Si": 40, "C": 44, "H": 60}, "check_against_measurements": "These reactions missed our check against the literature, which is thin, and covers only H₂O and H₂ at Si–O, Ge–O, Si–Si and Si–N. With zero-point energies, r²SCAN+rVV10's lowest energies of reaction were 0.5 to 1.6 eV under four measured enthalpies, in silica, a sodium silicate and amorphous silicon, with one sign right. That mean error of 1.1 eV, or 530% of their size, misses both our first mark of 35% and the looser 0.3 eV that replaced it. Looking afterwards, we found each measured value between our lowest and typical ones, so these quickly made cells' most strained bonds are probably weaker than those that such measurements see. Only two of three measured orders were right, as H₂ came out harder to free from silicon than from its nitride. Two barriers met their mark of 25% on average, which says little: H₂'s release from silicon was 36% too high, and SiO₂'s typical barrier for H₂O matched a value that a model only extrapolates from the growth of cracks.", "known_errors": "In 14 such reactions of small molecules, all four functionals put the top too low against CCSD(T), by 0.16 to 0.23 eV on average (12 to 18%). So their agreement doesn't bound the error, and a rate may be 10³ to 10⁴ times too high at 25 °C, though tunnelling would raise the true one. Their energies of reaction were 0.03 to 0.05 eV off (4 to 8%). At 26 bonds in films, none of them a sulphide or selenide, our second DFT code agreed in r²SCAN+rVV10 to about 0.01 eV (1 to 2%). So did a 2×2×2 mesh, but for In₂O₃ and silicon's Si–Si, where it was 0.05 to 0.08 eV higher (3 to 13%). The search can miss the molecule's lowest pose near a bond, which leaves a barrier too low. The rest is by the learned potential. In a cell twice as wide, tops moved by 0.05 eV on average (3%) and products by 0.08 eV (13%), mostly down. The choice of random bonds leaves a typical value unsure by about 0.2 eV (11% of a top, and 27% of an energy of reaction), and a lowest value depends on these cells' few most strained bonds. In eight cases of silicon's compounds with no metal, a search with twice the effort moved no lowest or median top or energy of reaction by over 0.07 eV (7% of their mean size).", "definitions": "The molecule H–Y splits across one of the film's bonds M–X, to give M–Y and X–H. Here M is Si, X is C, and Y is the molecule's N. Energies over the free gas include the strain of making room in a cell of fixed volume, which a surface would spare, and which can outweigh the bonds' own energies in a dense film or for a large molecule. The molecule reacts alone, inside the film. A second molecule, a surface, a charge or a radical can lower the barrier greatly. Other reactions, as where H goes to an atom that isn't bonded to M, weren't searched, and may be easier or end lower. These products too may lie lower once they have moved further apart. The top is the path's highest saddle, and the barrier counts from the lowest minimum found before it, which is usually the intact molecule near the bond or bound to M. Its way through the film to that minimum isn't included, and may be the slower step. The potential also proposed other forms of the molecule and of the products near the path's two ends, and the ways between those and the path weren't followed. The energy of reaction is that of the products' lowest form found, with the molecule that leaves taken to the gas. Where the film relaxed lower once the gas was taken away, energies count from that. Rates are for one bond, by harmonic transition-state theory, with no tunnelling or back reaction. Only the molecule, M, X and X's own H vibrate, none more softly than 60 cm⁻¹. A prefactor goes with the barrier as given, and so holds the zero-point term. The rate at 1 bar is the rate once there times the chance that a molecule is there, in equilibrium with an ideal gas, and free energies have each gas at 1 bar. The film needn't last at these temperatures.", "search": "The cells have 10 such bonds. The potential searched 10 at random. At the random ones it found a saddle at 10. Those counts aren't DFT's.", "summary_eV": {"the lowest top over the free gas": {"r²SCAN+rVV10": 1.78, "r²SCAN": 2.08, "rev-vdW-DF2": 1.76, "PBE0-D3(BJ)": 1.78}, "the barrier at the bond with the lowest top": {"r²SCAN+rVV10": 1.98, "r²SCAN": 2.03, "rev-vdW-DF2": 1.87, "PBE0-D3(BJ)": 2.01}, "the lowest energy of reaction": {"r²SCAN+rVV10": -0.84, "r²SCAN": -0.88, "rev-vdW-DF2": -0.77, "PBE0-D3(BJ)": -0.75}, "a typical top over the free gas": {"r²SCAN+rVV10": 2.59, "r²SCAN": 2.86, "rev-vdW-DF2": 2.55, "PBE0-D3(BJ)": 2.62, "note": "It's over 3 bonds."}, "a typical barrier": {"r²SCAN+rVV10": 2.58, "r²SCAN": 2.6, "rev-vdW-DF2": 2.44, "PBE0-D3(BJ)": 2.62, "note": "It's over 3 bonds."}, "a typical energy of reaction": {"r²SCAN+rVV10": -0.75, "r²SCAN": -0.79, "rev-vdW-DF2": -0.68, "PBE0-D3(BJ)": -0.67, "note": "It's over 3 bonds."}}, "methods_agree_on": {"the sign of the lowest energy of reaction": true, "the sign of a typical energy of reaction": true, "the order of the bonds' tops": true, "the order of their energies of reaction": true}, "bonds": [{"cell": 1, "atoms_M_and_X": [11, 83], "chosen_for": "a low top", "outcome": "The path has one saddle. The barrier counts from another minimum of the molecule's, which lies 0.11 eV under the path's start.", "over_the_free_gas_and_the_bare_film_eV": {"before the top": {"r²SCAN+rVV10": -0.2, "r²SCAN": 0.05, "rev-vdW-DF2": -0.11, "PBE0-D3(BJ)": -0.23}, "top": {"r²SCAN+rVV10": 1.78, "r²SCAN": 2.08, "rev-vdW-DF2": 1.76, "PBE0-D3(BJ)": 1.78}, "products": {"r²SCAN+rVV10": -0.82, "r²SCAN": -0.87, "rev-vdW-DF2": -0.77, "PBE0-D3(BJ)": -0.73}}, "barrier_eV": {"r²SCAN+rVV10": 1.98, "r²SCAN": 2.03, "rev-vdW-DF2": 1.87, "PBE0-D3(BJ)": 2.01}, "r²SCAN+rVV10": {"zero-point_energies_to_add_eV": {"before the top": 0.07, "top": -0.02, "products": -0.03}, "top's_imaginary_wavenumber_with_the_rest_of_the_film_held_per_cm": 677, "bare_film": {"M's_neighbours_Å": "C 1.85, C 1.86, C 1.89, C 1.90", "X's_neighbours_Å": "H 1.09, H 1.09, H 1.10, Si 1.85", "angles_at_X_from_M_degrees": [105, 111, 116], "distances_Å": {"M–X": 1.85}, "Bader_charges": {"M": 2.78, "X": -0.76}, "gap_at_Γ_eV": {"r²SCAN+rVV10": 3.16, "PBE0-D3(BJ)": 4.57}}, "before the top": {"distances_Å": {"M–X": 1.86, "M–Y": 5.96, "Y–H": 1.02, "X–H": 3.49}, "Bader_charges": {"M": 2.78, "X": -0.76, "Y": -1.22, "H": 0.41}, "Y's_neighbours_Å": "H 1.02, H 1.02, H 1.02", "gap_at_Γ_eV": {"r²SCAN+rVV10": 3.14, "PBE0-D3(BJ)": 4.55}}, "top": {"distances_Å": {"M–X": 2.58, "M–Y": 1.87, "Y–H": 1.12, "X–H": 1.74}, "Bader_charges": {"M": 2.76, "X": -0.41, "Y": -1.49, "H": 0.49}, "gap_at_Γ_eV": {"r²SCAN+rVV10": 3.1, "PBE0-D3(BJ)": 4.52}}, "products": {"distances_Å": {"M–Y": 1.71}, "Bader_charges": {"M": 2.88, "Y": -1.64}, "Y's_neighbours_Å": "H 1.01, H 1.01, Si 1.71", "gap_at_Γ_eV": {"r²SCAN+rVV10": 3.15, "PBE0-D3(BJ)": 4.57}}, "atoms_about_M_at_the_top_Å": "Si(M) 0.00 0.00 0.00; C 0.69 1.68 -0.39; N(Y) 1.01 -1.17 -1.05; C -1.74 -0.24 0.65; C 0.62 -0.65 1.74; H(H) 0.44 -0.74 -1.90; H 1.70 1.56 -0.79; H 0.11 2.15 -1.18; H 2.03 -1.01 -0.98; H 0.83 -2.17 -0.95; C(X) -0.95 0.19 -2.39; Si -1.05 -1.63 1.75; H 1.57 -1.19 1.77; H -1.98 0.40 -2.06; Si -2.06 1.39 1.64; H -1.84 2.27 -0.59; H -0.55 1.14 -2.75; H -1.86 -1.72 -1.83; H -1.07 -0.43 -3.29; H -0.10 -2.44 -2.91; H 1.24 1.74 -3.46; H 2.35 -1.84 -3.08; H 0.63 0.42 -4.47; H -1.56 1.53 -4.84", "rates": {"25 °C": {"log10_prefactor_per_s": 13.5, "log10_rate_once_there_per_s": -20.0, "log10_rate_at_1_bar_per_s": -24.6, "its_range_over_the_methods": [-29.7, -24.3], "free_energy_of_reaction_eV": -0.84}, "400 °C": {"log10_prefactor_per_s": 12.5, "log10_rate_once_there_per_s": -2.4, "log10_rate_at_1_bar_per_s": -8.1, "its_range_over_the_methods": [-10.4, -8.0], "free_energy_of_reaction_eV": -0.84}, "900 °C": {"log10_prefactor_per_s": 12.1, "log10_rate_once_there_per_s": 3.6, "log10_rate_at_1_bar_per_s": -2.3, "its_range_over_the_methods": [-3.6, -2.2], "free_energy_of_reaction_eV": -0.84}}}}, {"cell": 2, "atoms_M_and_X": [3, 84], "chosen_for": "being typical", "outcome": "The path has one saddle. The barrier counts from another minimum of the molecule's, which lies 0.08 eV under the path's start.", "over_the_free_gas_and_the_bare_film_eV": {"before the top": {"r²SCAN+rVV10": -0.04, "r²SCAN": 0.23, "rev-vdW-DF2": 0.08, "PBE0-D3(BJ)": -0.04}, "top": {"r²SCAN+rVV10": 2.52, "r²SCAN": 2.8, "rev-vdW-DF2": 2.48, "PBE0-D3(BJ)": 2.55}, "products": {"r²SCAN+rVV10": -0.75, "r²SCAN": -0.79, "rev-vdW-DF2": -0.69, "PBE0-D3(BJ)": -0.65}}, "barrier_eV": {"r²SCAN+rVV10": 2.56, "r²SCAN": 2.57, "rev-vdW-DF2": 2.4, "PBE0-D3(BJ)": 2.58}, "r²SCAN+rVV10": {"zero-point_energies_to_add_eV": {"before the top": 0.11, "top": -0.01, "products": -0.02}, "top's_imaginary_wavenumber_with_the_rest_of_the_film_held_per_cm": 711, "bare_film": {"M's_neighbours_Å": "C 1.86, C 1.88, C 1.88, C 1.90", "X's_neighbours_Å": "H 1.09, H 1.10, H 1.10, Si 1.88", "angles_at_X_from_M_degrees": [106, 108, 120], "distances_Å": {"M–X": 1.88}, "Bader_charges": {"M": 2.78, "X": -0.73}, "gap_at_Γ_eV": {"r²SCAN+rVV10": 3.07, "PBE0-D3(BJ)": 4.47}}, "before the top": {"distances_Å": {"M–X": 1.89, "M–Y": 3.8, "Y–H": 1.02, "X–H": 3.83}, "Bader_charges": {"M": 2.78, "X": -0.73, "Y": -1.2, "H": 0.4}, "Y's_neighbours_Å": "H 1.02, H 1.02, H 1.02", "gap_at_Γ_eV": {"r²SCAN+rVV10": 3.05, "PBE0-D3(BJ)": 4.45}}, "top": {"distances_Å": {"M–X": 2.71, "M–Y": 1.91, "Y–H": 1.09, "X–H": 1.71}, "Bader_charges": {"M": 2.76, "X": -0.41, "Y": -1.46, "H": 0.5}, "gap_at_Γ_eV": {"r²SCAN+rVV10": 2.79, "PBE0-D3(BJ)": 4.23}}, "products": {"distances_Å": {"M–Y": 1.72}, "Bader_charges": {"M": 2.89, "Y": -1.63}, "Y's_neighbours_Å": "H 1.01, H 1.01, Si 1.72", "gap_at_Γ_eV": {"r²SCAN+rVV10": 3.07, "PBE0-D3(BJ)": 4.46}}, "atoms_about_M_at_the_top_Å": "Si(M) 0.00 0.00 0.00; C 0.95 -0.03 -1.58; N(Y) 1.19 -0.55 1.39; C 0.09 1.80 0.63; C -1.87 -0.41 -0.13; H(H) 0.87 -1.59 1.28; H 2.14 -0.55 1.01; H 1.14 2.01 0.88; H 1.63 -0.89 -1.64; H -0.43 1.88 1.59; H 1.23 -0.04 2.27; C(X) 0.58 -2.65 -0.03; H 0.49 -2.61 -1.12; Si -2.23 -1.23 1.54; H -0.34 -0.52 3.15; H 1.66 -2.84 0.15; H 3.21 0.85 0.11; H -2.00 -2.65 1.23; H 0.05 -3.55 0.28; H -1.61 -3.12 -0.94; H -0.43 -3.52 2.08; H 3.81 -0.52 2.52; H 2.87 -2.57 2.89; H 1.73 -4.17 -2.20; H 1.63 -5.00 -0.70", "rates": {"25 °C": {"log10_prefactor_per_s": 14.5, "log10_rate_once_there_per_s": -28.8, "log10_rate_at_1_bar_per_s": -37.2, "its_range_over_the_methods": [-42.0, -36.7], "free_energy_of_reaction_eV": -0.75}, "400 °C": {"log10_prefactor_per_s": 13.4, "log10_rate_once_there_per_s": -5.7, "log10_rate_at_1_bar_per_s": -13.7, "its_range_over_the_methods": [-15.8, -13.5], "free_energy_of_reaction_eV": -0.73}, "900 °C": {"log10_prefactor_per_s": 13.1, "log10_rate_once_there_per_s": 2.1, "log10_rate_at_1_bar_per_s": -5.5, "its_range_over_the_methods": [-6.7, -5.4], "free_energy_of_reaction_eV": -0.72}}}}, {"cell": 3, "atoms_M_and_X": [9, 83], "chosen_for": "a low top", "outcome": "The path has one saddle.", "over_the_free_gas_and_the_bare_film_eV": {"before the top": {"r²SCAN+rVV10": -0.09, "r²SCAN": 0.18, "rev-vdW-DF2": 0.01, "PBE0-D3(BJ)": -0.07}, "top": {"r²SCAN+rVV10": 1.78, "r²SCAN": 2.04, "rev-vdW-DF2": 1.76, "PBE0-D3(BJ)": 1.83}, "products": {"r²SCAN+rVV10": -0.63, "r²SCAN": -0.68, "rev-vdW-DF2": -0.57, "PBE0-D3(BJ)": -0.56}}, "barrier_eV": {"r²SCAN+rVV10": 1.87, "r²SCAN": 1.86, "rev-vdW-DF2": 1.75, "PBE0-D3(BJ)": 1.9}, "r²SCAN+rVV10": {"zero-point_energies_to_add_eV": {"before the top": 0.07, "top": -0.04, "products": 0.0}, "top's_imaginary_wavenumber_with_the_rest_of_the_film_held_per_cm": 625, "bare_film": {"M's_neighbours_Å": "H 1.50, C 1.87, C 1.91, C 1.91", "X's_neighbours_Å": "H 1.09, H 1.10, H 1.10, Si 1.87", "angles_at_X_from_M_degrees": [107, 112, 114], "distances_Å": {"M–X": 1.87}, "Bader_charges": {"M": 2.7, "X": -0.74}, "gap_at_Γ_eV": {"r²SCAN+rVV10": 2.92, "PBE0-D3(BJ)": 4.32}}, "before the top": {"distances_Å": {"M–X": 1.88, "M–Y": 3.21, "Y–H": 1.02, "X–H": 2.84}, "Bader_charges": {"M": 2.7, "X": -0.71, "Y": -1.17, "H": 0.38}, "Y's_neighbours_Å": "H 1.02, H 1.02, H 1.02", "gap_at_Γ_eV": {"r²SCAN+rVV10": 2.9, "PBE0-D3(BJ)": 4.31}}, "top": {"distances_Å": {"M–X": 2.47, "M–Y": 1.88, "Y–H": 1.1, "X–H": 1.7}, "Bader_charges": {"M": 2.69, "X": -0.43, "Y": -1.49, "H": 0.5}, "gap_at_Γ_eV": {"r²SCAN+rVV10": 2.9, "PBE0-D3(BJ)": 4.3}}, "products": {"distances_Å": {"M–Y": 1.73}, "Bader_charges": {"M": 2.8, "Y": -1.61}, "Y's_neighbours_Å": "H 1.02, H 1.02, Si 1.73", "gap_at_Γ_eV": {"r²SCAN+rVV10": 2.92, "PBE0-D3(BJ)": 4.32}}, "atoms_about_M_at_the_top_Å": "Si(M) 0.00 0.00 0.00; H 1.22 -0.83 0.04; N(Y) 0.00 1.31 1.35; C -0.82 0.60 -1.61; C -1.22 -1.36 0.79; H(H) 0.75 1.80 0.70; H -1.15 1.63 -1.41; H -0.02 0.68 -2.35; C(X) 1.71 1.65 -0.69; H 0.43 1.00 2.23; H -0.86 1.82 1.56; H 2.14 0.92 -1.39; Si -1.09 -2.72 -0.53; H 1.30 2.47 -1.30; H 2.56 2.06 -0.12; H -2.40 1.19 2.61; H -0.33 0.07 3.73; H 2.76 3.23 1.96; H 2.22 4.40 -1.02; H 3.00 2.70 -3.02", "rates": {"25 °C": {"log10_prefactor_per_s": 14.0, "log10_rate_once_there_per_s": -17.6, "log10_rate_at_1_bar_per_s": -24.0, "its_range_over_the_methods": [-28.4, -23.6], "free_energy_of_reaction_eV": -0.61}, "400 °C": {"log10_prefactor_per_s": 13.0, "log10_rate_once_there_per_s": -1.0, "log10_rate_at_1_bar_per_s": -7.5, "its_range_over_the_methods": [-9.4, -7.3], "free_energy_of_reaction_eV": -0.58}, "900 °C": {"log10_prefactor_per_s": 12.7, "log10_rate_once_there_per_s": 4.6, "log10_rate_at_1_bar_per_s": -1.6, "its_range_over_the_methods": [-2.7, -1.5], "free_energy_of_reaction_eV": -0.53}}}}, {"cell": 3, "atoms_M_and_X": [36, 84], "chosen_for": "being typical", "outcome": "The path has one saddle.", "over_the_free_gas_and_the_bare_film_eV": {"before the top": {"r²SCAN+rVV10": -0.37, "r²SCAN": -0.13, "rev-vdW-DF2": -0.3, "PBE0-D3(BJ)": -0.37}, "top": {"r²SCAN+rVV10": 2.38, "r²SCAN": 2.64, "rev-vdW-DF2": 2.38, "PBE0-D3(BJ)": 2.4}, "products": {"r²SCAN+rVV10": -0.76, "r²SCAN": -0.8, "rev-vdW-DF2": -0.69, "PBE0-D3(BJ)": -0.69}}, "barrier_eV": {"r²SCAN+rVV10": 2.75, "r²SCAN": 2.77, "rev-vdW-DF2": 2.68, "PBE0-D3(BJ)": 2.76}, "r²SCAN+rVV10": {"zero-point_energies_to_add_eV": {"before the top": 0.04, "top": -0.02, "products": -0.01}, "top's_imaginary_wavenumber_with_the_rest_of_the_film_held_per_cm": 769, "bare_film": {"M's_neighbours_Å": "C 1.84, C 1.87, C 1.88, C 1.89", "X's_neighbours_Å": "H 1.09, H 1.10, H 1.10, Si 1.89", "angles_at_X_from_M_degrees": [104, 109, 122], "distances_Å": {"M–X": 1.89}, "Bader_charges": {"M": 2.79, "X": -0.72}, "gap_at_Γ_eV": {"r²SCAN+rVV10": 2.92, "PBE0-D3(BJ)": 4.32}}, "before the top": {"distances_Å": {"M–X": 1.89, "M–Y": 5.1, "Y–H": 1.02, "X–H": 3.65}, "Bader_charges": {"M": 2.79, "X": -0.7, "Y": -1.2, "H": 0.4}, "Y's_neighbours_Å": "H 1.02, H 1.02, H 1.02", "gap_at_Γ_eV": {"r²SCAN+rVV10": 2.93, "PBE0-D3(BJ)": 4.33}}, "top": {"distances_Å": {"M–X": 2.66, "M–Y": 1.93, "Y–H": 1.12, "X–H": 1.57}, "Bader_charges": {"M": 2.73, "X": -0.39, "Y": -1.46, "H": 0.48}, "gap_at_Γ_eV": {"r²SCAN+rVV10": 2.89, "PBE0-D3(BJ)": 4.3}}, "products": {"distances_Å": {"M–Y": 1.73}, "Bader_charges": {"M": 2.89, "Y": -1.62}, "Y's_neighbours_Å": "H 1.01, H 1.01, Si 1.73", "gap_at_Γ_eV": {"r²SCAN+rVV10": 2.92, "PBE0-D3(BJ)": 4.32}}, "atoms_about_M_at_the_top_Å": "Si(M) 0.00 0.00 0.00; C 1.15 0.07 -1.41; C 1.08 0.19 1.56; C -0.97 1.63 0.25; N(Y) -0.11 -1.92 -0.11; H(H) -0.72 -1.69 -1.01; H -0.19 2.28 -0.20; H 1.98 -0.60 -1.14; H 0.70 -0.35 -2.32; H -1.78 1.69 -0.47; H -1.87 -1.15 1.24; H 0.79 -2.40 -0.18; H -0.72 -2.48 0.49; C(X) -1.89 -0.87 -1.66; Si -0.35 0.12 2.89; H -2.29 0.10 -1.96; H -2.71 -1.45 -1.21; H -1.63 -1.39 -2.60; H 0.18 -2.76 2.06; H -1.78 1.82 -2.37; H -3.70 0.20 -0.57; H 0.25 -3.13 -2.96; H 1.28 -4.52 -0.24; H -2.05 0.16 -4.38; H -4.15 -1.80 -2.93", "rates": {"25 °C": {"log10_prefactor_per_s": 12.3, "log10_rate_once_there_per_s": -34.2, "log10_rate_at_1_bar_per_s": -35.0, "its_range_over_the_methods": [-39.4, -34.9], "free_energy_of_reaction_eV": -0.74}, "400 °C": {"log10_prefactor_per_s": 11.4, "log10_rate_once_there_per_s": -9.2, "log10_rate_at_1_bar_per_s": -12.8, "its_range_over_the_methods": [-14.7, -12.8], "free_energy_of_reaction_eV": -0.72}, "900 °C": {"log10_prefactor_per_s": 11.1, "log10_rate_once_there_per_s": -0.8, "log10_rate_at_1_bar_per_s": -5.0, "its_range_over_the_methods": [-6.1, -5.0], "free_energy_of_reaction_eV": -0.68}}}}, {"cell": 4, "atoms_M_and_X": [10, 83], "chosen_for": "being typical", "outcome": "The path has one saddle.", "over_the_free_gas_and_the_bare_film_eV": {"before the top": {"r²SCAN+rVV10": 0.43, "r²SCAN": 0.69, "rev-vdW-DF2": 0.55, "PBE0-D3(BJ)": 0.39}, "top": {"r²SCAN+rVV10": 2.86, "r²SCAN": 3.14, "rev-vdW-DF2": 2.79, "PBE0-D3(BJ)": 2.9}, "products": {"r²SCAN+rVV10": -0.74, "r²SCAN": -0.79, "rev-vdW-DF2": -0.67, "PBE0-D3(BJ)": -0.66}}, "barrier_eV": {"r²SCAN+rVV10": 2.44, "r²SCAN": 2.45, "rev-vdW-DF2": 2.24, "PBE0-D3(BJ)": 2.52}, "r²SCAN+rVV10": {"zero-point_energies_to_add_eV": {"before the top": 0.13, "top": 0.02, "products": 0.0}, "top's_imaginary_wavenumber_with_the_rest_of_the_film_held_per_cm": 396, "bare_film": {"M's_neighbours_Å": "C 1.89, C 1.92, C 1.93, C 1.93", "X's_neighbours_Å": "H 1.09, H 1.10, H 1.10, Si 1.89", "angles_at_X_from_M_degrees": [111, 111, 112], "distances_Å": {"M–X": 1.89}, "Bader_charges": {"M": 2.72, "X": -0.7}, "gap_at_Γ_eV": {"r²SCAN+rVV10": 3.24, "PBE0-D3(BJ)": 4.67}}, "before the top": {"distances_Å": {"M–X": 1.9, "M–Y": 3.64, "Y–H": 1.02, "X–H": 2.83}, "Bader_charges": {"M": 2.71, "X": -0.71, "Y": -1.2, "H": 0.38}, "Y's_neighbours_Å": "H 1.02, H 1.02, H 1.02", "gap_at_Γ_eV": {"r²SCAN+rVV10": 3.22, "PBE0-D3(BJ)": 4.66}}, "top": {"distances_Å": {"M–X": 2.93, "M–Y": 1.94, "Y–H": 1.05, "X–H": 1.8}, "Bader_charges": {"M": 2.66, "X": -0.4, "Y": -1.45, "H": 0.51}, "gap_at_Γ_eV": {"r²SCAN+rVV10": 2.34, "PBE0-D3(BJ)": 3.74}}, "products": {"distances_Å": {"M–Y": 1.74}, "Bader_charges": {"M": 2.82, "Y": -1.6}, "Y's_neighbours_Å": "H 1.02, H 1.02, Si 1.74", "gap_at_Γ_eV": {"r²SCAN+rVV10": 3.25, "PBE0-D3(BJ)": 4.68}}, "atoms_about_M_at_the_top_Å": "Si(M) 0.00 0.00 0.00; C -0.22 -0.11 -1.91; C -0.77 1.73 0.40; N(Y) -0.40 -1.05 1.58; C 1.92 -0.25 0.26; H(H) -0.82 -1.88 1.09; H 1.48 1.47 -1.22; H 0.29 0.78 -2.28; H -1.85 1.52 0.53; H -1.18 -0.65 2.10; H 2.05 -0.88 1.15; H 2.39 0.70 0.53; H 0.75 -2.34 -0.72; H 0.36 -1.22 2.26; H 1.13 0.32 2.60; C(X) -2.18 -1.95 -0.08; H -2.80 0.08 -1.17; H -2.95 -1.31 0.39; H -2.55 -2.22 -1.07; H -2.18 -2.88 0.52; H -1.39 -2.44 -2.66; H -1.88 0.39 3.40; H 0.15 -4.24 0.33; H -2.73 -1.99 3.05; H -0.23 -4.48 2.23; H -2.62 -4.60 -0.22", "rates": {"25 °C": {"log10_prefactor_per_s": 14.7, "log10_rate_once_there_per_s": -26.5, "log10_rate_at_1_bar_per_s": -43.6, "its_range_over_the_methods": [-48.3, -42.5], "free_energy_of_reaction_eV": -0.7}, "400 °C": {"log10_prefactor_per_s": 13.8, "log10_rate_once_there_per_s": -4.4, "log10_rate_at_1_bar_per_s": -16.6, "its_range_over_the_methods": [-18.7, -16.1], "free_energy_of_reaction_eV": -0.64}, "900 °C": {"log10_prefactor_per_s": 13.5, "log10_rate_once_there_per_s": 3.1, "log10_rate_at_1_bar_per_s": -7.2, "its_range_over_the_methods": [-8.4, -6.9], "free_energy_of_reaction_eV": -0.57}}}}, {"cell": 5, "atoms_M_and_X": [27, 84], "chosen_for": "low products", "outcome": "The path has one saddle. The barrier counts from another minimum of the molecule's, which lies 0.66 eV under the path's start.", "over_the_free_gas_and_the_bare_film_eV": {"before the top": {"r²SCAN+rVV10": 0.39, "r²SCAN": 0.64, "rev-vdW-DF2": 0.54, "PBE0-D3(BJ)": 0.32}, "top": {"r²SCAN+rVV10": 2.94, "r²SCAN": 3.21, "rev-vdW-DF2": 2.86, "PBE0-D3(BJ)": 2.93}, "products": {"r²SCAN+rVV10": -0.84, "r²SCAN": -0.88, "rev-vdW-DF2": -0.77, "PBE0-D3(BJ)": -0.75}}, "barrier_eV": {"r²SCAN+rVV10": 2.55, "r²SCAN": 2.57, "rev-vdW-DF2": 2.32, "PBE0-D3(BJ)": 2.61}, "r²SCAN+rVV10": {"zero-point_energies_to_add_eV": {"before the top": 0.12, "top": 0.04, "products": -0.01}, "top's_imaginary_wavenumber_with_the_rest_of_the_film_held_per_cm": 366, "bare_film": {"M's_neighbours_Å": "C 1.86, C 1.86, C 1.90, C 1.92", "X's_neighbours_Å": "H 1.09, H 1.10, H 1.10, Si 1.86", "angles_at_X_from_M_degrees": [107, 113, 114], "distances_Å": {"M–X": 1.86}, "Bader_charges": {"M": 2.75, "X": -0.76}, "gap_at_Γ_eV": {"r²SCAN+rVV10": 2.84, "PBE0-D3(BJ)": 4.35}}, "before the top": {"distances_Å": {"M–X": 1.84, "M–Y": 4.26, "Y–H": 1.02, "X–H": 2.6}, "Bader_charges": {"M": 2.76, "X": -0.75, "Y": -1.15, "H": 0.38}, "Y's_neighbours_Å": "H 1.02, H 1.02, H 1.02", "gap_at_Γ_eV": {"r²SCAN+rVV10": 2.86, "PBE0-D3(BJ)": 4.36}}, "top": {"distances_Å": {"M–X": 2.84, "M–Y": 1.9, "Y–H": 1.06, "X–H": 1.68}, "Bader_charges": {"M": 2.7, "X": -0.38, "Y": -1.5, "H": 0.52}, "gap_at_Γ_eV": {"r²SCAN+rVV10": 2.21, "PBE0-D3(BJ)": 3.68}}, "products": {"distances_Å": {"M–Y": 1.7}, "Bader_charges": {"M": 2.86, "Y": -1.65}, "Y's_neighbours_Å": "H 1.01, H 1.01, Si 1.70", "gap_at_Γ_eV": {"r²SCAN+rVV10": 2.85, "PBE0-D3(BJ)": 4.36}}, "atoms_about_M_at_the_top_Å": "Si(M) 0.00 0.00 0.00; C -0.31 1.64 -0.87; N(Y) -1.19 0.07 1.47; C 0.72 -1.41 -1.06; C 1.70 0.62 0.60; H(H) -2.03 -0.11 0.84; H -1.19 0.98 1.95; H -1.17 -0.69 2.16; Si 1.60 1.83 -0.78; C(X) -2.57 -1.14 -0.37; Si -0.11 1.07 -2.64; Si -0.53 -2.05 -2.28; H -0.01 0.67 3.22; H -2.56 -2.09 0.20; H -2.18 -0.22 -2.59; H -3.37 -0.54 0.11; C 1.06 0.49 3.28; H -2.98 -1.37 -1.35; H -3.38 1.36 -0.55; H -1.53 -2.93 -1.64; H -0.23 -1.90 3.25; H -2.18 -2.61 2.42; H -4.18 0.58 2.57; H -4.70 -1.51 0.95; H -4.97 0.40 1.02", "rates": {"25 °C": {"log10_prefactor_per_s": 13.7, "log10_rate_once_there_per_s": -29.4, "log10_rate_at_1_bar_per_s": -45.4, "its_range_over_the_methods": [-49.9, -44.1], "free_energy_of_reaction_eV": -0.82}, "400 °C": {"log10_prefactor_per_s": 12.8, "log10_rate_once_there_per_s": -6.3, "log10_rate_at_1_bar_per_s": -17.6, "its_range_over_the_methods": [-19.6, -17.0], "free_energy_of_reaction_eV": -0.79}, "900 °C": {"log10_prefactor_per_s": 12.6, "log10_rate_once_there_per_s": 1.6, "log10_rate_at_1_bar_per_s": -8.0, "its_range_over_the_methods": [-9.1, -7.6], "free_energy_of_reaction_eV": -0.75}}}}], "run_times": ["r²SCAN+rVV10 relaxation of the film alone, in VASP, 5 runs (144 atoms): 176 to 213 s each on 16 vCPUs (AMD EPYC, Intel Xeon).", "a search for the reaction's paths with the learned potential PET-MAD and D3(BJ), 5 runs (148 atoms): 985 to 2,851 s each on 8 vCPUs (AMD EPYC).", "r²SCAN+rVV10 search for the saddle and its two sides, in VASP, with the learned potential PET-MAD choosing the steps, 6 runs (148 atoms): 1,578 to 2,434 s each on 16 vCPUs (AMD EPYC).", "r²SCAN+rVV10 relaxation of the products, in VASP, with the learned potential PET-MAD choosing the steps, 12 runs (143 atoms): 122 to 710 s each on 16 vCPUs (AMD EPYC, Intel Xeon).", "single points in r²SCAN+rVV10, then rev-vdW-DF2, then r²SCAN, then PBE0-D3(BJ), in VASP, 25 runs (4 to 148 atoms): 165 to 1,428 s each on 16 vCPUs (AMD EPYC, Intel Xeon).", "r²SCAN+rVV10 vibrations of the reacting atoms, by finite differences, in VASP, 24 runs (143 to 148 atoms): 909 to 2,789 s each on 16 vCPUs (AMD EPYC, Intel Xeon).", "r²SCAN+rVV10 single points with no spin, opposed spins and as a triplet, in VASP, 12 runs (143 to 148 atoms): 310 to 944 s each on 16 vCPUs (AMD EPYC, Intel Xeon).", "r²SCAN+rVV10 relaxation of the film once the gas is taken out, in VASP, with the learned potential PET-MAD choosing the steps, 6 runs (144 atoms): 232 to 353 s each on 16 vCPUs (AMD EPYC, Intel Xeon).", "r²SCAN+rVV10 relaxation and vibrations of the free gas, in VASP, 2 runs (4 to 5 atoms): 632 to 650 s each on 16 vCPUs (Intel Xeon)."]}